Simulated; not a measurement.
{"formula": "CoMnAsO6", "space_group": "C2/c", "property": "magnetic ground state among collinear orders", "method": {"name": "r²SCAN+U (U = 2.3 eV on Co and 1.7 eV on Mn)", "program": "dft", "known_error": "On oxides and halides with a U in our tests, it told rightly whether a magnet has a net moment or is an antiferromagnet in 158 of 184, missed measured ordered moments by 0.3 μB on average, and gave an order to 10 of 11 that really have none. Its competing phases and elements may have used any of our builds. Put on one zero, their energies agreed within 0.13 meV per atom in nine of ten, but about one magnetic run in fifty ended in another state."}, "notes": ["The moments are spins alone, and a site's is that within a sphere whose radius is about 0.4 of its atom's shortest bond.", "A label such as O2 counts that element's sites, in the structure's order.", "The crystal's structure is within 0.1 Å of space group P-31c.", "In our tests on oxides, the gap in r²SCAN with a U missed measured ones by 0.5 eV on average, and was about as often too wide as too narrow.", "With a U, an order of the d orbitals can distort a crystal far more than it really does."], "caution": "Some of these results are doubtful; see the notes after them.", "values": {"magnetic_order": "antiferromagnetic", "kind_of_order_is_decided_in_this_method": false, "net_moment_μB_per_formula_unit": 0.0, "site_moments_μB": {"Co": [3.03, -3.03], "Mn": [2.52, -2.52], "O2": [0.08, -0.08], "O3": [0.08, -0.08], "O1": [0.12, -0.12]}, "list_of_orders": [{"order": "the ground state's order (spins opposed in all of the Co–Mn pairs at 3.50 Å, half at 3.52 Å and 2/3 of the Mn–Mn pairs at 5.13 Å)", "energy_meV_per_magnetic_atom": -53}, {"order": "Co opposed to Mn (spins opposed in all of the Co–Mn pairs at 3.50 Å, all at 3.52 Å and none of the Mn–Mn pairs at 5.13 Å)", "energy_meV_per_magnetic_atom": -47}, {"order": "spins opposed in none of the Co–Mn pairs at 3.50 Å, 3/4 at 3.52 Å and 2/3 of the Mn–Mn pairs at 5.13 Å", "energy_meV_per_magnetic_atom": -34}, {"order": "parallel spins", "energy_meV_per_magnetic_atom": 0}]}, "structure": {"cell": {"a": 4.759, "b": 8.341, "c": 8.634, "beta": 90.55}, "sites": [["Co", "4a", 0, 0, 0], ["Mn", "4e", 0, 0.3359, 0.25], ["As", "4e", 0, 0.6687, 0.25], ["O", "8f", 0.1525, 0.494, 0.8672], ["O", "8f", 0.171, 0.1767, 0.8669], ["O", "8f", 0.1829, 0.1746, 0.3659]], "relaxed_in": "r²SCAN+U (U = 2.3 eV on Co and 1.7 eV on Mn)", "starting_structure": "a calculated one from the Alexandria database"}, "ground_state": {"method": "r²SCAN+U", "program": "dft", "energy_above_hull_meV_per_atom": 52}, "notes_on_the_results": {"notes": ["By their coarse meshes of k-points, the list's energies can be several meV off.", "The crystal's relaxation began in space group P-31c with 18 atoms in the primitive cell, and didn't keep that symmetry.", "Spins are opposed in all of the Co–Mn pairs at 3.48 Å and in all at 3.51 Å. The spins form alternating (100) layers, 2.4 Å apart.", "This is the lowest state found from 12 collinear starts. The list's distances and energies, per Co or Mn atom, are from rougher runs with fewer k-points, on the structure relaxed from parallel spins. With the two compared states relaxed and with the full k-points, this state lies 55 meV per Co or Mn atom below parallel spins. The list leaves out further states, from −33 up.", "The electrons with a U may settle in several states, and this is the lowest that a search found in this cell. The orbitals with a U have less symmetry than the starting structure, and the atoms were free to follow. A run that starts from free atoms' orbitals, with high parallel spins, ends instead in a metal. That lies 23 meV per atom above the lowest state that a search of the orbitals finds, with both on a starting guess that a learned potential had relaxed and DFT hadn't."]}}